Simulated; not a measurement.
{"formula": "CaS", "space_group": "Fm-3m", "property": "point defect", "of": {"defect": "La on Ca's site"}, "method": {"name": "r²SCAN supercell at one k-point, searched from several starting structures in PBEsol, corrected for its size, and set against HSE06's band edges", "program": "VASP 6.6.1, with our DFT code for the band edges and the permittivity, and pydefect 0.10.1 for the correction", "known_error": "Twenty donors' levels were 0.15 eV from measured ones on average, but the seven deeper than 0.1 eV were 0.4 off and the worst 1.4; formation energies were 0.5 eV off for Schottky and Frenkel pairs, nearly all in halides, and a like calculation of neutral oxygen vacancies was 0.8 eV off."}, "notes": ["Charges from +1 to −1 were calculated, in a supercell of 54 atoms whose images lie 12.1 Å apart. There, at one mean-value k-point, away from Γ, VASP relaxed nine defect structures with PBEsol, and then, with r²SCAN, the best at each charge that the defect held. A relaxation stops, often at its first step in the second functional, once it is predicted to gain under 4 meV more in the first or 8 meV in the second, and that gain is counted. One that runs out of steps may have up to 50 meV left. The size correction (after Kumagai and Oba) uses a static permittivity of 10.8.", "The remaining notes are on the crystal's structure and ground state.", "The gap in r²SCAN is typically 20 to 30% too narrow, by our tests."], "caution": "Some of these results are doubtful; see the notes after them.", "values": {"host_band_gap_eV": 3.42, "stable_charges": [1, 0], "transition_levels": [{"charges": "+1/0", "above_valence_band_eV": 3.37, "below_conduction_band_eV": 0.05, "kind": "shallow donor"}], "formation_energy_with_fermi_level_at_valence_band_top_eV": {"+1": -2.52, "0": 0.84}, "formation_energy_with_fermi_level_in_mid_gap_eV": -0.81, "growth_for_these_energies": {"favours_the_defect": "most", "chemical_potentials_from_elements_at_0_K_eV": {"La": 0.0, "Ca": -0.05}, "in_equilibrium_with": ["solid LaS from the Materials Project"]}}, "structure": {"cell": {"a": 5.696}, "sites": [["Ca", "4a", 0, 0, 0], ["S", "4b", 0.5, 0.5, 0.5]], "relaxed_in": "r²SCAN", "starting_structure": "a measured one from the Crystallography Open Database"}, "ground_state": {"method": "r²SCAN", "program": "our DFT code", "energy_above_hull_meV_per_atom": 0, "magnetic_order": "none"}, "notes_on_the_results": {"notes": ["Aligned by the mean electrostatic potential, HSE06's valence-band top lies 0.39 eV below r²SCAN's, and its conduction-band bottom 0.22 eV above r²SCAN's, whose gap is 2.81 eV with the supercell's settings. Unless it is said below, a deep level stays put while those edges move, so its depth changes by that edge's shift.", "The level (+1/0) is shallow: no deeper state of its electron was found by a search that began in PBEsol, and a hydrogen-like model with a calculated band mass of 0.42 free-electron masses binds it by roughly 0.05 eV.", "At a charge of +1, it has 6 S at 2.86 Å, where Ca had 6 S at 2.85 Å.", "Where La has a partly filled d or f shell, its levels are less sure, since r²SCAN misplaces such a shell. At a charge of −1 the extra electrons spread widely from each of the search's usual starting structures that settled in PBEsol, whose conduction band lies too low. So three distorted starting structures were relaxed again at a k-point where that band lies 0.29 eV higher. None gave a settled structure with those electrons localised in the gap. A DX centre isn't ruled out.", "With the Fermi level less than 2.52 eV above the valence-band top its energy is below zero, so it would form until it had pushed the Fermi level back.", "Only the nearest neighbours are listed, so longer bonds may be left out. HSE06 often makes so wide a gap too narrow, by a few tenths of an eV or, in the widest, by over 2 eV, so levels may lie further from one edge or both than is given, and one just inside the true gap may be missed. The edges' error also passes into the formation energies of charged states, and of those with a shallow or localised carrier."]}, "run_times": {"this_property": ["Our DFT code, r²SCAN single point (2 atoms, 6×6×6 k-mesh): 4 s on 4 vCPUs (AMD EPYC).", "Our DFT code, HSE06 single point (2 atoms, 6×6×6 k-mesh): 4 s on 16 vCPUs (AMD EPYC).", "Our DFT code, r²SCAN single point with band energies (2 atoms, 7×7×7 k-mesh, bands at 4 k-points): 4 s on 4 vCPUs (AMD EPYC).", "Our DFT code, r²SCAN DFPT Γ-point phonons, permittivity and Born charges with their ground state (2 atoms, 6×6×6 k-mesh, further k-points of its own for the field's response): 8 s on 4 vCPUs (AMD EPYC).", "pydefect, finite-size charge corrections, 8 runs: 2 s each on 4 vCPUs, summing to 16 s.", "Its runs, timed or not, include those on the perfect crystal, and any on an element, but not those behind its hull of competing phases."]}}